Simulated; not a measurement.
{"material": "amorphous Si₉₁B₉ oxynitride with 68% N", "family": "silicate glasses and oxynitrides", "design": {"base": "Si", "second": "B", "second_percent": 9, "third": null, "third_percent": 0, "fourth": null, "fourth_percent": 0, "nitrogen": 68}, "nominal_atomic_percent": {"B": 3.66, "N": 40.35, "O": 18.99, "Si": 37.01}, "method": "One cell of this glass, which learned potentials quenched from the melt and DFT then relaxed. One cell's values scatter about the glass's. Springs kept the hot anions from pairing. So fast a quench leaves more disorder than a real glass has, and the composition may really crystallise or unmix. VASP then calculated the cells in r²SCAN+rVV10 at one k-point, without spin. A cell counts as relaxed if no force is over 0.15 eV/Å. A learned potential proposes how the ions follow a strain or a field, and directions in which it slides are pinned. That can leave one cell's modulus a fifth too high. The moduli are Voigt's averages, an upper bound. Neighbours are counted within 1.32 times the cation's usual distance to its three nearest anions, and their means are over the cations. The mean bond length averages each kind of bond's median. The formation energy is from the elements' crystals and molecules, whose runs had their own cutoff and k-meshes, with no correction. The electrons' responses are plain r²SCAN's. The spectrum is of independent electrons on a finer mesh, with the empty bands raised by HSE06's shift. Tauc's line is fitted where α is 30,000 to 200,000 per cm, and no gap is given where it ends well below the cells' lowest transitions. The index is at 633 nm, from ε∞ in a finite field, with that spectrum's dispersion.", "check_against_measurements": {"summary": "Against measurements on dense films and bulk glasses of oxides and oxynitrides, this method's mean error, and its root-mean-square error in a change, were: density 1% low and 5% (45 cases); Young's modulus 18% low and 21% (29 cases); index 1% high and 3% (34 cases); dielectric constant κ 3% low and 37% (76 cases); Tauc gap 13% low and 23% (31 cases, and 1 with no value). Over amorphous materials of all sorts, they were 1% high and 2% for 50 bond lengths, and 1% high and 13% for 53 coordination numbers. No formation energy or thermal conductivity was compared.", "properties": {"density": {"bar": "met", "least_change_taken_as_resolved": "12%"}, "Young's modulus": {"bar": "missed, with an error in a change of 21% (23% among films), against a bar of 11% and 64% for predicting no change", "least_change_taken_as_resolved": "26%"}, "refractive index": {"bar": "missed, with an error in a change of 4.1% among films, against a bar of 3.5% and 19% for predicting no change", "least_change_taken_as_resolved": "7%"}, "dielectric constant κ": {"bar": "missed, with an error in a change of 37% (45% among films), against a bar of 15% and 90% for predicting no change", "least_change_taken_as_resolved": "57%"}, "Tauc gap": {"bar": "missed, with an error in a change of 23%, against a bar of 9% and 39% for predicting no change", "least_change_taken_as_resolved": "26%"}, "mean bond length": {"bar": "missed, with an error in a change of 2.7% among films, against a bar of 2% and 22% for predicting no change", "least_change_taken_as_resolved": "4%"}, "mean coordination number": {"bar": "missed, with an error in a change of 13% (15% among films), against a bar of 10% and 69% for predicting no change", "least_change_taken_as_resolved": "17%"}}}, "atoms_in_the_cell": {"B": 4, "N": 40, "O": 20, "Si": 37}, "density_g_per_cm3": 2.87, "youngs_modulus_gpa": 194.874, "mean_coordination": 3.902, "mean_bond_length_angstrom": 1.692, "formation_energy_ev_per_atom": -1.573, "static_dielectric_constant": 7.579, "refractive_index": 1.878, "tauc_gap_ev": 5.215, "bulk_modulus_gpa": 123.85, "shear_modulus_gpa": 78.721, "electronic_dielectric_constant": 3.447, "hse06_gap_between_levels_at_gamma_ev": 4.406, "failures": [], "structure_from_the_learned_potential": {"cubic_cell_side_angstrom": 10.442, "positions_angstrom": {"B": [[7.86, 5.13, 6.854], [6.812, 9.797, 9.953], [7.054, 1.295, 5.095], [2.27, 1.915, 7.771]], "N": [[3.942, 4.682, 7.595], [1.284, 4.99, 6.005], [1.845, 9.849, 5.509], [6.832, 8.849, 3.194], [3.244, 1.228, 4.086], [9.142, 5.557, 7.141], [9.864, 7.703, 9.215], [6.752, 6.491, 1.901], [4.484, 6.394, 10.209], [3.1, 1.826, 1.153], [6.894, 0.751, 10.208], [6.14, 9.236, 8.789], [0.615, 2.344, 10.379], [0.262, 9.746, 10.333], [1.884, 7.198, 10.321], [4.414, 9.065, 4.428], [6.686, 4.664, 6.625], [4.68, 5.292, 2.583], [2.965, 6.966, 5.795], [10.01, 9.702, 6.353], [7.513, 8.413, 6.369], [9.974, 5.253, 3.609], [10.157, 5.099, 9.573], [5.802, 6.76, 4.709], [7.718, 8.899, 0.339], [2.087, 3.469, 2.919], [5.024, 7.762, 7.165], [7.758, 1.607, 3.876], [7.363, 0.602, 6.313], [3.84, 3.994, 4.877], [8.297, 2.714, 9.616], [5.194, 2.615, 2.841], [0.447, 7.684, 4.428], [9.874, 2.88, 3.122], [9.187, 0.845, 1.453], [5.771, 2.302, 7.914], [2.572, 4.431, 10.093], [5.685, 1.815, 5.289], [4.391, 8.057, 1.61], [4.284, 0.013, 6.859]], "O": [[0.698, 5.148, 1.427], [8.642, 9.95, 8.489], [7.487, 2.846, 1.553], [7.263, 4.29, 3.704], [8.272, 6.892, 4.377], [1.105, 0.808, 2.23], [7.522, 6.774, 8.654], [3.623, 9.025, 9.439], [9.226, 7.674, 2.168], [2.176, 5.891, 3.523], [9.216, 3.571, 5.623], [5.313, 2.49, 0.187], [2.981, 2.132, 8.919], [5.057, 0.139, 1.967], [10.438, 3.225, 7.822], [5.656, 4.382, 9.242], [9.896, 10.316, 3.852], [1.361, 0.903, 7.801], [1.557, 8.774, 8.036], [2.447, 2.662, 6.652]], "Si": [[2.342, 2.704, 10.296], [5.706, 1.035, 6.801], [3.443, 10.268, 5.166], [4.45, 7.53, 5.518], [8.992, 3.985, 4.097], [1.66, 6.49, 4.989], [4.059, 4.986, 9.314], [0.964, 8.372, 9.488], [8.09, 1.699, 0.557], [6.168, 5.729, 3.394], [5.108, 9.166, 2.813], [6.841, 2.763, 2.994], [0.561, 4.185, 2.698], [10.281, 4.333, 6.64], [9.895, 3.329, 9.375], [1.237, 5.535, 10.415], [4.559, 9.17, 8.067], [9.153, 6.278, 8.722], [6.632, 7.868, 7.778], [9.662, 6.908, 3.545], [7.082, 7.937, 4.741], [0.332, 9.362, 4.846], [5.107, 6.473, 1.365], [0.305, 0.784, 0.758], [3.538, 7.795, 0.081], [4.438, 2.44, 4.376], [1.1, 9.969, 7.047], [8.423, 9.816, 6.861], [9.321, 1.223, 3.134], [4.744, 1.665, 1.451], [6.438, 2.271, 9.445], [7.644, 8.029, 1.842], [5.542, 4.011, 7.613], [2.861, 4.243, 6.323], [9.128, 9.11, 9.817], [2.329, 1.774, 2.702], [3.27, 4.698, 3.4]]}}, "structure_relaxed_by_dft": {"cubic_cell_side_angstrom": 10.433, "positions_angstrom": {"B": [[7.857, 5.143, 6.836], [6.786, 9.832, 9.943], [7.047, 1.287, 5.085], [2.278, 1.908, 7.758]], "N": [[3.954, 4.679, 7.6], [1.275, 4.988, 6.001], [1.841, 9.825, 5.502], [6.827, 8.835, 3.201], [3.229, 1.22, 4.094], [9.139, 5.56, 7.139], [9.854, 7.699, 9.22], [6.753, 6.488, 1.9], [4.494, 6.375, 10.191], [3.074, 1.786, 1.156], [6.866, 0.794, 10.179], [6.125, 9.246, 8.782], [0.611, 2.348, 10.374], [0.269, 9.739, 10.326], [1.898, 7.185, 10.309], [4.401, 9.044, 4.423], [6.677, 4.699, 6.59], [4.68, 5.284, 2.577], [2.991, 6.899, 5.781], [9.997, 9.687, 6.342], [7.507, 8.402, 6.37], [9.959, 5.241, 3.593], [10.164, 5.101, 9.556], [5.809, 6.748, 4.71], [7.696, 8.92, 0.346], [2.095, 3.459, 2.91], [5.012, 7.774, 7.159], [7.75, 1.609, 3.868], [7.356, 0.599, 6.308], [3.838, 3.993, 4.875], [8.285, 2.751, 9.614], [5.176, 2.612, 2.844], [0.456, 7.67, 4.416], [9.88, 2.863, 3.128], [9.168, 0.853, 1.437], [5.767, 2.309, 7.894], [2.589, 4.414, 10.095], [5.674, 1.798, 5.281], [4.407, 8.049, 1.597], [4.264, 0.02, 6.849]], "O": [[0.705, 5.136, 1.424], [8.633, 9.946, 8.489], [7.473, 2.864, 1.553], [7.255, 4.284, 3.708], [8.274, 6.883, 4.371], [1.081, 0.802, 2.242], [7.512, 6.774, 8.662], [3.618, 9.026, 9.441], [9.223, 7.67, 2.156], [2.167, 5.877, 3.514], [9.197, 3.56, 5.621], [5.26, 2.512, 0.199], [2.981, 2.109, 8.917], [5.056, 0.137, 1.977], [10.43, 3.217, 7.817], [5.704, 4.343, 9.228], [9.862, 10.281, 3.84], [1.359, 0.901, 7.781], [1.555, 8.753, 8.023], [2.459, 2.675, 6.651]], "Si": [[2.341, 2.686, 10.293], [5.701, 1.03, 6.799], [3.439, 10.252, 5.168], [4.455, 7.516, 5.508], [8.985, 3.967, 4.088], [1.657, 6.476, 4.984], [4.076, 4.956, 9.312], [0.967, 8.362, 9.485], [8.069, 1.715, 0.546], [6.165, 5.724, 3.391], [5.11, 9.152, 2.817], [6.821, 2.759, 2.989], [0.568, 4.172, 2.696], [10.267, 4.322, 6.633], [9.89, 3.335, 9.372], [1.248, 5.525, 10.406], [4.548, 9.176, 8.062], [9.145, 6.276, 8.723], [6.618, 7.868, 7.78], [9.66, 6.898, 3.531], [7.084, 7.926, 4.743], [0.327, 9.345, 4.839], [5.113, 6.456, 1.359], [0.301, 0.788, 0.756], [3.549, 7.782, 0.078], [4.425, 2.435, 4.382], [1.094, 9.954, 7.038], [8.414, 9.809, 6.863], [9.313, 1.214, 3.122], [4.723, 1.656, 1.457], [6.403, 2.368, 9.446], [7.637, 8.031, 1.837], [5.554, 4.009, 7.571], [2.865, 4.264, 6.319], [9.114, 9.107, 9.82], [2.316, 1.758, 2.713], [3.27, 4.688, 3.39]]}}, "run_times": ["melt and quench on the learned potential PET-MAD-S 1.6 (with VASP's single points, to correct its pressure), 6 runs (101 to 103 atoms): 5,969 to 8,483 s each on 4 vCPUs (AMD EPYC).", "r²SCAN+rVV10 relaxation in VASP, 6 runs (101 to 103 atoms): 183 to 389 s each on 16 vCPUs (AMD EPYC, Intel Xeon).", "r²SCAN response to a field in VASP, 4 runs (101 to 103 atoms): 426 to 1,464 s each on 16 vCPUs (AMD EPYC, Intel Xeon).", "r²SCAN+rVV10 force constants in VASP, 4 runs (101 to 103 atoms): 377 to 600 s each on 16 vCPUs (AMD EPYC, Intel Xeon).", "r²SCAN+rVV10 elastic constants in VASP, 6 runs (101 to 103 atoms): 485 to 775 s each on 16 vCPUs (AMD EPYC, Intel Xeon).", "HSE06 levels in VASP, 4 runs (101 to 103 atoms): 76 to 105 s each on 16 vCPUs (Intel Xeon).", "r²SCAN optical spectrum in VASP, 4 runs (101 to 103 atoms): 302 to 453 s each on 16 vCPUs (AMD EPYC, Intel Xeon)."]}